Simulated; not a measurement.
{"formula": "MgHgS2", "space_group": "P3m1", "property": "refractive index and optical absorption", "method": {"name": "r²SCAN by independent particles, moved to HSE06's gap, without excitons, local fields, phonons or spin–orbit coupling", "program": "dft", "known_error": "In our tests on 54 crystals with direct gaps over 1.2 eV, it missed the refractive index measured below the gap by 3% on average, while Abbe numbers were about a quarter too high, and absorption near the edge was often only half the measured."}, "notes": ["If p, d or f levels of Hg form a band edge, spin–orbit coupling mixes them, which can shrink the spread between polarisations.", "The onsets share the error of HSE06's gap. In our tests on 150 semiconductors to which it gave 1 to 4 eV, HSE06 missed the measured gap by 0.3 eV on average, and was up to about 1 eV too narrow in ionic ones."], "caution": "The crystal's structure or ground state is in some doubt; see the notes after the results.", "structure": {"cell": {"a": 4.109, "c": 6.657}, "sites": [["Mg", "1a", 0, 0, 0], ["Hg", "1b", "1/3", "2/3", 0.489], ["S", "1a", 0, 0, 0.6307], ["S", "1b", "1/3", "2/3", 0.1045]], "relaxed_in": "r²SCAN", "starting_structure": "a calculated one from the Open Quantum Materials Database"}, "values": {"refractive_index_at_long_wavelengths": 2.34, "electronic_permittivity": 5.49, "refractive_index_at_589_nm": 2.58, "birefringence_at_long_wavelengths": 0.013, "birefringence_at_589_nm": 0.002, "abbe_number": null, "onset_of_direct_absorption_at_1_per_μm_eV": 1.75, "onset_above_band_gap_eV": 0.02, "onset_of_direct_absorption_at_10_per_μm_eV": 2.87, "direct_absorption_at_589_nm_per_μm": 4.3, "efficiency_of_an_ideal_solar_cell_0.5_μm_thick_by_direct_absorption_percent": 27.1}, "ground_state": {"method": "r²SCAN", "program": "dft", "energy_above_hull_meV_per_atom": 40, "magnetic_order": "none"}, "notes_on_the_results": {"notes": ["Every transition is moved up by 0.56 eV, which makes the least direct gap 1.73 eV, as in HSE06. That is also its band gap.", "The transition across r²SCAN's least direct gap, at Γ, is allowed: its Kane energy 2|p|²/m is 5.0 eV, as a mean over polarisations (7.5 across c and 0.00 along c). That is summed over the 2 transitions within about 0.03 eV of the lowest.", "Some polarisation reaches 1 per μm at 1.74 eV, and at 2.15 eV all of them do, a spread of 0.41 eV. By axis, it is first reached at 1.74 eV across c and 2.15 eV along c.", "Up to 9 eV, the mean ε₂, smoothed, has peaks of 7.1 at 4.7 eV, 9.2 at 7.2 eV and 8.1 at 8.3 eV.", "Light of 589 nm lies above the direct gap, so the index there is the real part of a complex one, which we haven't tested and which can change fast with the wavelength. The mean index doesn't rise from 656 nm to 486, where it is 2.60 and 2.55, so it has no Abbe number.", "Sunlight (AM1.5G) offers 21.8 mA/cm² above the band gap of 1.73 eV, of which a film 500 nm thick on a mirror, with no reflection at its front, absorbs 20.7. With only the radiative loss of a perfect absorber with that gap, a film's efficiency would be 27.1%.", "The remaining notes are on the crystal's structure and ground state.", "Another structure of this formula, one from Alexandria in space group Pna2_1, lies 5 meV per atom below the crystal.", "Without spin–orbit coupling, a narrow gap in r²SCAN of a compound of Sb, Te, Hg or Tl can be too wide as well as too narrow."]}, "run_times": {"this_property": ["HSE06 single point (4 atoms, 196 k-points): 12 s on 16 vCPUs (AMD EPYC).", "r²SCAN single point with independent-particle optics, 2 runs (4 atoms, 240 k-points): 5 s (1 k-point for the optics, 7 empty bands) and 29 s (19 empty bands) on 4 vCPUs (AMD EPYC).", "Together these used 5.5 vCPU-minutes."]}}